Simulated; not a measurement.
{"formula": "CrMn", "space_group": "Pm-3m", "property": "relaxed structure and formation energy", "method": {"name": "r²SCAN", "program": "dft", "known_error": "On magnetic metals in our tests, it missed measured formation enthalpies by 0.08 eV per atom and volumes by 2% on average. Its competing phases and elements may have used any of our builds. Put on one zero, their energies agreed within 0.13 meV per atom in nine of ten, but about one magnetic run in fifty ended in another state."}, "notes": ["A learned potential took the relaxation's first steps, and DFT finished it. No distortion of lower symmetry was looked for, except any that an order of spins or orbitals brings, so the crystal may be unstable against one.", "The hull is built from a list of measured and predicted phases of these elements, in the same method. Most of those were relaxed by a learned potential and then loosely by DFT, which in a few left the potential's cell as it was.", "In our tests the cohesive energies of 22 transition metals missed by 0.4 eV per atom on average, and a compound carries its elements' errors in proportion.", "The states at the Fermi level are averaged over about 0.1 eV.", "The formation energy is relative to antiferromagnetic bcc Cr and antiferromagnetic δ-Mn (lower in r²SCAN than its usual form).", "r²SCAN puts the magnetic metals Cr, Fe and Co too low in energy beside many of their compounds, so one that has been made can seem unstable, most of all where that element is among its competing phases. In our tests, the formation energies of CoSb, Co₂P, Zr₂Co, HfCo₂, FeGe, FeSi and Cr₃Si lay about 0.1 to 0.2 eV per atom above measured ones, but those of Pt's alloys with Cr or Fe (CrPt₃, FePt, FePt₃ and Fe₃Pt) lay about as far below.", "r²SCAN can give a metal moments that are too large, or that the real one lacks, and can choose the wrong order.", "r²SCAN's large moments on Cr or Mn made several metals' volumes over 5% too large in our tests."], "values": {"formation_energy_eV_per_atom": 0.023, "energy_above_hull_meV_per_atom": 23, "cohesive_energy_eV_per_atom": 3.34, "band_gap_eV": 0.0, "states_at_fermi_level_per_eV_per_atom": 0.66, "unenhanced_sommerfeld_coefficient_mJ_per_K2_per_mol_of_atoms": 1.57, "density_g_per_cm3": 6.3, "volume_Å3_per_atom": 14.1, "magnetic_order": "ferrimagnetic", "kind_of_order_is_decided_in_this_method": true, "net_moment_μB_per_formula_unit": 0.72, "dimensions_of_bonding": 3, "is_polar": false, "nearest_neighbours_Å": {"Cr–Mn": 2.64}, "neighbours": {"Cr": "8 Mn at 2.64 Å and 6 Cr at 3.04 Å", "Mn": "8 Cr at 2.64 Å and 6 Mn at 3.04 Å"}, "lowest_mixture_of_other_formulas": [{"formula": "Cr", "share_of_atoms": 0.5}, {"formula": "Mn", "share_of_atoms": 0.5}], "energy_above_that_mixture_meV_per_atom": 23}, "structure": {"cell": {"a": 3.044}, "sites": [["Cr", "1a", 0, 0, 0], ["Mn", "1b", 0.5, 0.5, 0.5]], "relaxed_in": "r²SCAN", "before_relaxation": {"source": "a calculated one from the Open Quantum Materials Database", "space_group": "Pm-3m", "cell": {"a": 2.808}, "sites": [["Cr", "1a", 0, 0, 0], ["Mn", "1b", 0.5, 0.5, 0.5]]}}, "notes_on_the_results": {"notes": ["Learned potentials relaxed some other structures of this formula and put them higher, and DFT didn't calculate them. The nearest is in space group Cmmm, and is estimated to lie about 230 meV per atom higher.", "The relaxed crystal is itself among the listed phases, one built by analogy with a form of VMn."]}, "run_times": {"relaxation_and_ground_state": ["The learned potential PET-OMat, first guess at the structure, which DFT may not use (2 atoms): 10 s on 4 vCPUs (AMD EPYC).", "r²SCAN single point, 2 runs (2 atoms, spin-polarised): 8 s (500 k-points) and 11 s (3,456 k-points, light settings) on 4 vCPUs (AMD EPYC).", "r²SCAN relaxation, 3 runs (2 atoms, spin-polarised): from 10 s (3,456 k-points, 4 steps) to 20 s (8,788 k-points, 5 steps) on 4 vCPUs (AMD EPYC), summing to 48 s.", "r²SCAN relaxation, 3 runs (4 atoms, spin-polarised): from 7 s (648 k-points, 5 steps) to 18 s (3,630 k-points, 6 steps) on 16 vCPUs (AMD EPYC), summing to 41 s.", "r²SCAN single point, 15 runs (spin-polarised, light settings): from 6 s (2 atoms, 2,916 k-points) to 22 s (4 atoms, 1,728 k-points) on 4 vCPUs (AMD EPYC), summing to 2.9 min.", "r²SCAN single point with band energies (2 atoms, 8,788 k-points, bands at 248 k-points, spin-polarised): 15 s on 4 vCPUs (AMD EPYC).", "Together these used 28 vCPU-minutes."]}}